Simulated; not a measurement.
{"formula": "TiRh2Cd", "space_group": "P4/mmm", "property": "plasma frequency and Fermi velocity", "method": {"name": "r²SCAN", "program": "The DFT code and BoltzTraP2 26.3.1", "known_error": "In our tests on 28 metals, its plasma frequencies missed the measured ones by 13% in the median and were mostly too high, most of all in the magnets Fe and FeSn, at 1.7 and 2.6 times the measured."}, "notes": ["BoltzTraP2 interpolated the bands from 5093 irreducible k-points. The sums over the Fermi surface are at 300 K, without spin–orbit coupling. The plasma frequency is Drude's, unscreened. All electrons are taken to have one mean free path λ, which isn't calculated. Correlations that make electrons heavier are left out."], "structure": {"cell": {"a": 3.112, "c": 6.384}, "sites": [["Ti", "1a", 0, 0, 0], ["Rh", "2h", 0.5, 0.5, 0.223], ["Cd", "1b", 0, 0, 0.5]], "relaxed_in": "r²SCAN", "starting_structure": "a calculated one from the Open Quantum Materials Database"}, "values": {"plasma_frequency_eV": 2.29, "rms_fermi_velocity_1e5_m_per_s": 4.35, "resistivity_times_mean_free_path_1e-16_ohm_m2": 46.3, "lowest_plasma_frequency_eV": 1.41, "highest_plasma_frequency_eV": 2.62, "resistivity_times_mean_free_path_along_best_axis_1e-16_ohm_m2": 35.6, "resistivity_times_mean_free_path_along_worst_axis_1e-16_ohm_m2": 115}, "ground_state": {"method": "r²SCAN", "program": "dft", "energy_above_hull_meV_per_atom": 0, "magnetic_order": "none"}, "notes_on_the_results": {"notes": ["The plasma frequency is 2.62 eV in the ab plane and 1.41 along c, with a root mean square of 2.29. On their own k-mesh, these sums have 0.16 states per eV and atom at the Fermi level.", "The resistivity times λ is 35.6 × 10⁻¹⁶ Ω m² in the ab plane and 115 along c, with a harmonic mean of 46.3."]}, "run_times": {"this_property": ["r²SCAN single point with band energies, 7 runs (4 atoms, 726 k-points): from 10 s (bands at 126 k-points) to 22 s (bands at 320 k-points) on 4 vCPUs (Intel Xeon), summing to 92 s.", "r²SCAN single point with band energies, 4 runs (4 atoms, 726 k-points): from 6 s (bands at 1,697 k-points) to 14 s (bands at 1,903 k-points) on 16 vCPUs, summing to 45 s.", "BoltzTraP2, band interpolation and Boltzmann transport, 4 runs (4 atoms, 7 bands): from 4 s (126 irreducible k-points) to 27 s (1,903 irreducible k-points) on 4 vCPUs (AMD EPYC), summing to 42 s.", "BoltzTraP2, band interpolation and Boltzmann transport (4 atoms, 7 bands, 5,093 irreducible k-points): 2.1 min on 32 vCPUs (AMD EPYC).", "Together these used 89 vCPU-minutes."]}}